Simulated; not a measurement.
{"formula": "Sc4O3N", "space_group": "Pm-3m", "property": "relaxed structure and formation energy", "method": {"name": "r²SCAN", "program": "dft", "known_error": "On oxides and halides in our tests, it missed measured formation enthalpies by 0.07 eV per atom and volumes by 1% on average. Its competing phases and elements may have used any of our builds. Put on one zero, their energies agreed within 0.13 meV per atom in nine of ten, but about one magnetic run in fifty ended in another state."}, "notes": ["A learned potential took the relaxation's first steps, and DFT finished it. No distortion of lower symmetry was looked for, except any that an order of spins or orbitals brings, so the crystal may be unstable against one.", "The hull is built from a list of measured and predicted phases of these elements, in the same method. Most of those were relaxed by a learned potential and then loosely by DFT, which in a few left the potential's cell as it was.", "In our tests the cohesive energies of 22 transition metals missed by 0.4 eV per atom on average, and a compound carries its elements' errors in proportion.", "The states at the Fermi level are averaged over about 0.1 eV.", "A label such as Sc1 counts that element's sites, in the structure's order.", "The formation energy is relative to hcp Sc (ferromagnetic in r²SCAN, unlike the real metal; the moments lower that metal by about 40 meV per Sc atom), O₂ molecules and N₂ molecules.", "Our list of phases has no other structure of this formula, so none was compared."], "values": {"formation_energy_eV_per_atom": -2.945, "energy_above_hull_meV_per_atom": 46, "cohesive_energy_eV_per_atom": 6.62, "band_gap_eV": 0.0, "states_at_fermi_level_per_eV_per_atom": 0.33, "unenhanced_sommerfeld_coefficient_mJ_per_K2_per_mol_of_atoms": 0.77, "density_g_per_cm3": 4.55, "volume_Å3_per_atom": 11.04, "magnetic_order": "none", "dimensions_of_bonding": 3, "is_polar": false, "nearest_neighbours_Å": {"Sc–N": 2.23, "Sc–O": 2.23}, "neighbours": {"Sc1": "6 O at 2.23 Å [ScO₆ octahedron]", "Sc2": "4 O at 2.23 Å and 2 N at 2.23 Å [ScO₄N₂ octahedron]", "O": "6 Sc at 2.23 Å", "N": "6 Sc at 2.23 Å"}, "shortest_distances_of_other_pairs_Å": {"Sc–Sc": 3.15}, "lowest_mixture_of_other_formulas": [{"formula": "Sc2ON", "space_group": "R-3m", "share_of_atoms": 0.5, "formation_energy_eV_per_atom": -2.767, "structure_is_by_analogy": true}, {"formula": "Sc2O3", "space_group": "Ia-3", "share_of_atoms": 0.417, "formation_energy_eV_per_atom": -3.857, "structure_is_from": "the Materials Project"}, {"formula": "Sc", "share_of_atoms": 0.083}], "energy_above_that_mixture_meV_per_atom": 46}, "structure": {"cell": {"a": 4.453}, "sites": [["Sc", "1a", 0, 0, 0], ["Sc", "3c", 0, 0.5, 0.5], ["O", "3d", 0.5, 0, 0], ["N", "1b", 0.5, 0.5, 0.5]], "relaxed_in": "r²SCAN", "before_relaxation": {"source": "a calculated one from the Alexandria database", "space_group": "Pm-3m", "cell": {"a": 4.483}, "sites": [["Sc", "1a", 0, 0, 0], ["Sc", "3c", 0, 0.5, 0.5], ["O", "3d", 0.5, 0, 0], ["N", "1b", 0.5, 0.5, 0.5]]}}, "notes_on_the_results": {"notes": ["Through its 6 O, Sc1 shares edges with 12 Sc, and corners with 6 Sc (Sc–O–Sc 180°). Through its 4 O and 2 N, Sc2 shares edges with 12 Sc, and corners with 6 Sc (Sc–N/O–Sc 180°).", "The relaxed crystal is itself among the listed phases, one from Alexandria.", "No lower state came from starting with parallel spins."]}, "run_times": {"relaxation_and_ground_state": ["The learned potential PET-MAD, first guess at the structure, which DFT may not use (8 atoms): 10 s on 4 vCPUs (Intel Xeon).", "r²SCAN single point, 5 runs (8 atoms): from 6 s (500 k-points, spin-polarised, light settings) to 10 s (11×11×11 k-mesh) on 4 vCPUs (AMD EPYC), summing to 37 s.", "r²SCAN relaxation (8 atoms, 500 k-points, 4 steps): 9 s on 4 vCPUs (AMD EPYC).", "r²SCAN single point with band energies (8 atoms, 500 k-points, bands at 118 k-points): 10 s on 4 vCPUs (AMD EPYC).", "Together these used 4.4 vCPU-minutes."]}}